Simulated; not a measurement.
{"material": "amorphous Si₇₁Ca₂₉ oxide", "family": "silicate glasses and oxynitrides", "design": {"base": "Si", "second": "Ca", "second_percent": 29, "third": null, "third_percent": 0, "fourth": null, "fourth_percent": 0, "nitrogen": 0}, "nominal_atomic_percent": {"Ca": 10.7, "O": 63.1, "Si": 26.2}, "method": "One cell of this glass, which learned potentials quenched from the melt and DFT then relaxed. One cell's values scatter about the glass's. Springs kept the hot anions from pairing. So fast a quench leaves more disorder than a real glass has, and the composition may really crystallise or unmix. VASP then calculated the cells in r²SCAN+rVV10 at one k-point, without spin. A cell counts as relaxed if no force is over 0.15 eV/Å. A learned potential proposes how the ions follow a strain or a field, and directions in which it slides are pinned. That can leave one cell's modulus a fifth too high. The moduli are Voigt's averages, an upper bound. Neighbours are counted within 1.32 times the cation's usual distance to its three nearest anions, and their means are over the cations. The mean bond length averages each kind of bond's median. The formation energy is from the elements' crystals and molecules, whose runs had their own cutoff and k-meshes, with no correction. The electrons' responses are plain r²SCAN's. The spectrum is of independent electrons on a finer mesh, with the empty bands raised by HSE06's shift. Tauc's line is fitted where α is 30,000 to 200,000 per cm, and no gap is given where it ends well below the cells' lowest transitions. The index is at 633 nm, from ε∞ in a finite field, with that spectrum's dispersion.", "check_against_measurements": {"summary": "Against measurements on dense films and bulk glasses of oxides and oxynitrides, this method's mean error, and its root-mean-square error in a change, were: density 1% low and 5% (45 cases); Young's modulus 18% low and 21% (29 cases); index 1% high and 3% (34 cases); dielectric constant κ 3% low and 37% (76 cases); Tauc gap 13% low and 23% (31 cases, and 1 with no value). Over amorphous materials of all sorts, they were 1% high and 2% for 50 bond lengths, and 1% high and 13% for 53 coordination numbers. No formation energy or thermal conductivity was compared.", "properties": {"density": {"bar": "met", "least_change_taken_as_resolved": "12%"}, "Young's modulus": {"bar": "missed, with an error in a change of 21% (23% among films), against a bar of 11% and 64% for predicting no change", "least_change_taken_as_resolved": "26%"}, "refractive index": {"bar": "missed, with an error in a change of 4.1% among films, against a bar of 3.5% and 19% for predicting no change", "least_change_taken_as_resolved": "7%"}, "dielectric constant κ": {"bar": "missed, with an error in a change of 37% (45% among films), against a bar of 15% and 90% for predicting no change", "least_change_taken_as_resolved": "57%"}, "Tauc gap": {"bar": "missed, with an error in a change of 23%, against a bar of 9% and 39% for predicting no change", "least_change_taken_as_resolved": "26%"}, "mean bond length": {"bar": "missed, with an error in a change of 2.7% among films, against a bar of 2% and 22% for predicting no change", "least_change_taken_as_resolved": "4%"}, "mean coordination number": {"bar": "missed, with an error in a change of 13% (15% among films), against a bar of 10% and 69% for predicting no change", "least_change_taken_as_resolved": "17%"}}}, "atoms_in_the_cell": {"Ca": 10, "O": 62, "Si": 26}, "density_g_per_cm3": 2.586, "youngs_modulus_gpa": 61.685, "mean_coordination": 4.556, "mean_bond_length_angstrom": 1.906, "formation_energy_ev_per_atom": -3.083, "bulk_modulus_gpa": 39.347, "shear_modulus_gpa": 24.899, "failures": [], "structure_from_the_learned_potential": {"cubic_cell_side_angstrom": 11.13, "positions_angstrom": {"Ca": [[0.657, 4.203, 6.546], [1.991, 6.566, 1.606], [10.681, 4.238, 0.456], [3.845, 4.65, 7.721], [0.408, 1.147, 3.101], [3.487, 9.887, 1.694], [10.083, 2.128, 8.634], [8.918, 2.955, 5.31], [3.522, 0.563, 8.466], [6.801, 3.078, 8.637]], "O": [[3.634, 6.716, 3.812], [0.366, 10.592, 5.976], [6.12, 7.509, 8.891], [6.913, 0.79, 3.844], [8.477, 3.035, 10.305], [1.846, 9.298, 8.724], [3.358, 8.271, 6.672], [4.361, 9.305, 8.732], [10.439, 8.861, 4.295], [6.709, 2.872, 6.16], [0.455, 7.908, 6.399], [11.109, 10.844, 1.213], [7.016, 9.799, 8.121], [2.67, 5.154, 5.886], [9.24, 6.973, 7.192], [0.147, 11.063, 9.694], [1.587, 1.154, 7.743], [2.865, 6.857, 8.852], [1.288, 5.642, 10.835], [4.404, 1.824, 5.04], [9.046, 0.476, 10.848], [7.732, 5.502, 8.73], [3.336, 10.782, 5.821], [5.386, 4.886, 9.282], [8.162, 9.668, 3.455], [1.916, 8.975, 4.6], [5.827, 7.568, 2.438], [10.653, 4.482, 4.661], [4.013, 0.189, 10.725], [9.502, 0.894, 4.039], [11.091, 2.133, 10.927], [9.568, 4.202, 7.485], [1.787, 4.463, 8.515], [11.006, 5.72, 2.179], [7.017, 4.842, 3.506], [9.88, 8.493, 1.842], [4.493, 4.356, 4.167], [10.689, 2.024, 6.438], [7.814, 1.824, 1.544], [5.8, 0.463, 6.854], [8.526, 7.055, 3.805], [1.939, 4.832, 3.375], [6.516, 6.442, 0.029], [3.974, 7.441, 0.701], [4.537, 9.011, 4.31], [6.139, 9.757, 10.571], [0.245, 6.559, 8.605], [5.635, 2.717, 2.529], [8.129, 1.166, 8.006], [0.083, 3.168, 2.432], [0.166, 8.704, 10.778], [4.577, 2.512, 7.641], [8.081, 10.69, 5.872], [1.71, 1.566, 5.099], [5.034, 5.167, 1.734], [6.095, 6.914, 4.921], [5.723, 0.186, 1.572], [7.896, 5.346, 5.886], [2.93, 0.363, 3.198], [1.5, 8.8, 1.858], [6.513, 1.29, 10.448], [10.354, 9.009, 8.386]], "Si": [[5.306, 6.681, 1.121], [1.557, 5.839, 9.291], [3.31, 9.231, 5.37], [0.248, 4.566, 3.231], [8.256, 11.068, 4.3], [0.37, 9.508, 9.397], [3.141, 5.23, 4.387], [10.662, 0.629, 11.041], [5.401, 1.984, 6.327], [5.57, 4.259, 2.969], [7.337, 0.011, 7.243], [6.509, 1.371, 2.405], [0.48, 9.118, 5.331], [6.407, 6.063, 9.565], [3.16, 0.871, 4.683], [8.01, 1.716, 11.062], [7.44, 6.075, 4.511], [0.792, 1.002, 6.391], [8.629, 5.488, 7.355], [5.052, 7.533, 3.86], [10.622, 7.602, 7.65], [9.218, 8.449, 3.328], [5.557, 0.092, 11.059], [3.101, 8.353, 8.28], [0.099, 9.153, 1.215], [5.962, 9.087, 9.094]]}}, "structure_relaxed_by_dft": {"cubic_cell_side_angstrom": 11.089, "positions_angstrom": {"Ca": [[0.662, 4.175, 6.497], [2.009, 6.525, 1.611], [10.603, 4.242, 0.476], [3.803, 4.601, 7.739], [0.427, 1.161, 3.066], [3.451, 9.842, 1.67], [10.074, 2.139, 8.599], [8.874, 2.947, 5.258], [3.468, 0.556, 8.467], [6.766, 3.045, 8.618]], "O": [[3.635, 6.708, 3.805], [0.365, 10.559, 5.914], [6.079, 7.45, 8.841], [6.898, 0.801, 3.86], [8.444, 3.027, 10.28], [1.849, 9.28, 8.66], [3.358, 8.224, 6.634], [4.359, 9.271, 8.691], [10.41, 8.829, 4.219], [6.693, 2.866, 6.161], [0.423, 7.878, 6.347], [11.075, 10.791, 1.217], [7.025, 9.733, 8.09], [2.677, 5.148, 5.897], [9.164, 6.971, 7.188], [0.19, 11.048, 9.671], [1.541, 1.159, 7.716], [2.849, 6.829, 8.831], [1.268, 5.633, 10.813], [4.408, 1.814, 5.005], [9.024, 0.46, 10.803], [7.684, 5.444, 8.69], [3.305, 10.755, 5.809], [5.348, 4.833, 9.291], [8.11, 9.62, 3.432], [1.925, 8.931, 4.562], [5.84, 7.534, 2.437], [10.575, 4.521, 4.662], [3.985, 0.145, 10.711], [9.492, 0.872, 3.998], [11.059, 2.139, 10.935], [9.574, 4.204, 7.475], [1.727, 4.453, 8.485], [10.956, 5.748, 2.182], [6.993, 4.807, 3.477], [9.806, 8.458, 1.782], [4.471, 4.338, 4.149], [10.62, 2.026, 6.385], [7.794, 1.795, 1.55], [5.807, 0.445, 6.826], [8.503, 7.006, 3.771], [1.916, 4.837, 3.395], [6.51, 6.424, 0.032], [3.971, 7.455, 0.705], [4.552, 9.004, 4.3], [6.13, 9.69, 10.541], [0.228, 6.591, 8.59], [5.6, 2.694, 2.495], [8.121, 1.153, 8.002], [0.056, 3.188, 2.45], [0.178, 8.678, 10.71], [4.54, 2.474, 7.617], [8.097, 10.634, 5.855], [1.709, 1.602, 5.081], [5.001, 5.155, 1.716], [6.089, 6.885, 4.922], [5.709, 0.153, 1.587], [7.887, 5.302, 5.858], [2.896, 0.359, 3.18], [1.484, 8.736, 1.85], [6.483, 1.263, 10.421], [10.305, 9.033, 8.323]], "Si": [[5.297, 6.672, 1.117], [1.521, 5.834, 9.265], [3.308, 9.204, 5.347], [0.226, 4.592, 3.238], [8.242, 11.015, 4.282], [0.376, 9.496, 9.338], [3.134, 5.228, 4.39], [10.635, 0.631, 11.013], [5.388, 1.963, 6.308], [5.537, 4.234, 2.943], [7.344, 11.081, 7.223], [6.485, 1.351, 2.41], [0.478, 9.082, 5.27], [6.374, 6.017, 9.535], [3.146, 0.88, 4.661], [7.984, 1.696, 11.026], [7.422, 6.034, 4.49], [0.769, 1.008, 6.346], [8.602, 5.462, 7.332], [5.059, 7.522, 3.855], [10.557, 7.605, 7.611], [9.17, 8.404, 3.279], [5.537, 0.056, 11.034], [3.102, 8.318, 8.24], [0.091, 9.099, 1.194], [5.957, 9.034, 9.054]]}}, "run_times": ["melt and quench on the learned potential PET-MAD-S 1.6 (with VASP's single points, to correct its pressure), 6 runs (98 to 100 atoms): 3,131 to 7,551 s each on 4 vCPUs (AMD EPYC, Intel Xeon).", "r²SCAN+rVV10 relaxation in VASP, 6 runs (98 to 100 atoms): 306 to 1,075 s each on 16 vCPUs (AMD EPYC, Intel Xeon).", "r²SCAN response to a field in VASP, 4 runs (98 to 100 atoms): 1,116 to 2,593 s each on 16 vCPUs (AMD EPYC, Intel Xeon).", "r²SCAN response to a field in VASP (again, by damped steps, as the Born charges had missed their sum rule), 3 runs (98 to 100 atoms): 1,833 to 2,475 s each on 16 vCPUs (AMD EPYC).", "r²SCAN+rVV10 force constants in VASP, 4 runs (98 to 100 atoms): 472 to 927 s each on 16 vCPUs (AMD EPYC).", "r²SCAN+rVV10 elastic constants in VASP, with no result: 1,056 s on 16 vCPUs (AMD EPYC).", "HSE06 levels in VASP, 4 runs (98 to 100 atoms): 184 to 254 s each on 16 vCPUs (AMD EPYC, Intel Xeon).", "r²SCAN optical spectrum in VASP, 4 runs (98 to 100 atoms): 388 to 831 s each on 16 vCPUs (AMD EPYC, Intel Xeon).", "r²SCAN+rVV10 elastic constants in VASP, 5 runs (98 to 100 atoms): 746 to 1,060 s each on 16 vCPUs (AMD EPYC)."]}